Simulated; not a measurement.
{"formula": "Cu2CdSiTe2Se2", "space_group": "Fmm2", "property": "point defect", "of": {"defect": "Te vacancy"}, "method": {"name": "r²SCAN+rVV10 supercell at one k-point, searched from several starting structures in PBEsol, corrected for its size, and set against HSE06's band edges", "program": "VASP 6.6.1, with our DFT code for the band edges and the permittivity, and pydefect 0.10.1 for the correction", "known_error": "Seven anion vacancies' levels were 0.6 eV from measured ones on average; formation energies were 0.5 eV off for Schottky and Frenkel pairs, nearly all in halides, and a like calculation of neutral oxygen vacancies was 0.8 eV off."}, "notes": ["Charges from +2 to −4 were calculated, in a supercell of 48 atoms whose images lie 11.0 Å apart. There, at one mean-value k-point, away from Γ, VASP relaxed 22 defect structures with PBEsol, and then, with r²SCAN+rVV10, the best at each charge that the defect held. A relaxation stops, often at its first step in the second functional, once it is predicted to gain under 4 meV more in the first or 8 meV in the second, and that gain is counted. One that runs out of steps may have up to 50 meV left. The size correction (after Kumagai and Oba) uses a static permittivity of 11.5 to 12.5 by axis.", "The remaining notes are on the crystal's structure and ground state.", "r²SCAN+rVV10 puts Cu's and Ag's filled d levels too high, so such a compound's gap is typically 0.6 to 1.1 eV too narrow, and can close."], "caution": "Some of these results are doubtful; see the notes after them.", "structure": {"cell": {"a": 8.347, "b": 8.419, "c": 11.27}, "sites": [["Cu", "8b", 0.25, 0.25, 0], ["Cd", "4a", 0, 0, 0.2271], ["Si", "4a", 0, 0, 0.7296], ["Te", "8c", 0, 0.2308, 0.8715], ["Se", "8d", 0.2215, 0, 0.6047]], "relaxed_in": "r²SCAN+rVV10", "starting_structure": "a calculated one from the Open Quantum Materials Database"}, "values": {"host_band_gap_eV": 1.18, "stable_charges": [0, -2], "transition_levels": [{"charges": "0/-2", "above_valence_band_eV": 1.04, "below_conduction_band_eV": 0.14}], "formation_energy_with_fermi_level_at_valence_band_top_eV": {"+2": 2.27, "+1": 2.68, "0": 1.86, "-2": 3.93, "-3": 6.05}, "formation_energy_with_fermi_level_in_mid_gap_eV": 1.86, "growth_for_these_energies": {"favours_the_defect": "most", "chemical_potentials_from_elements_at_0_K_eV": {"Te": -0.14}, "in_equilibrium_with": ["the phases into which the crystal would decompose, in its place", "solid CdTe from the Materials Project", "solid Cu₄Si from our own calculations", "solid Cu₇Te₄ from OQMD", "solid SiSe₂ (structure by analogy)", "solid Cd₄SiSe₆ from the Materials Project"]}}, "ground_state": {"method": "r²SCAN+rVV10", "program": "our DFT code", "energy_above_hull_meV_per_atom": 32, "magnetic_order": "none"}, "notes_on_the_results": {"notes": ["Aligned by the mean electrostatic potential, HSE06's valence-band top lies 0.47 eV below r²SCAN+rVV10's, and its conduction-band bottom 0.14 eV above r²SCAN+rVV10's, whose gap is 0.57 eV with the supercell's settings. These values leave out spin–orbit coupling, which narrows the ground state's gap by 0.09 eV. Unless it is said below, a deep level stays put while those edges move, so its depth changes by that edge's shift.", "The level (0/−2) takes more than one electron at once (negative U), and there the charge −1 lies 0.57 eV higher. No positive state was found to be stable in the gap (though the crossing (+2/0) lies only 0.21 eV inside the valence band).", "At a charge of 0, one Cd atom nearby moves 1.0 Å towards the site, and then has 1 Si at 2.75 Å, 2 Se at 2.83 Å and 1 Te at 3.23 Å. At a charge of −2, one Cd atom nearby moves 2.6 Å, into the empty site, and then has 1 Si at 2.55 Å and 2 Cu at 2.56 Å.", "At a charge of +2 it or the atoms near it can rearrange, but the best such structure that was found misses being stable by 0.41 eV where it comes nearest: its nearest Si (at first 2.52 Å away) moves about 0.45 Å outwards, its 2 nearest Cu (at first 2.55 Å away) move about 0.55 Å outwards, and its nearest Cd (at first 2.79 Å away) moves about 0.65 Å outwards.", "These energies put the crystal 32 meV per atom above its competing phases of other formulas, so it is taken as level with them, which narrows the chemical potentials' range or fixes them.", "That near the conduction-band bottom, and at so high a charge, (0/−2) may not lie in the gap at all, given the error of the correction for the cell's size.", "These numbers aren't settled, and are only for information. With the Fermi level at the valence-band top, the formation energy came out at 3.46 eV at a charge of −1.", "With the Fermi level at the valence-band top, the formation energy is 7.64 eV at a charge of −4. By these runs that charge is never stable, and in a larger cell the defect may not keep it.", "At a charge of +1 and −3, where it isn't stable, the last carriers may be the band's own, which only so small a cell holds near the defect. The size correction reaches 1.9 eV, so the energy at a charge of −3 is less sure. At a charge of −2 it has in effect become Cd on Te's site beside a vacancy of Cd. No barrier to that change was calculated, so a plain vacancy may persist, with other levels. Only the nearest neighbours are listed, so longer bonds may be left out."]}, "run_times": {"this_property": ["Our DFT code, r²SCAN single point, 2 runs (8 atoms): 12 s (4×4×4 k-mesh) and 23 s (200 k-points) on 4 vCPUs (AMD EPYC).", "Our DFT code, r²SCAN single point with band energies, 4 runs (8 atoms): from 16 s (5×5×5 k-mesh, bands at 4 k-points) to 46 s (128 k-points, bands at 110 k-points) on 4 vCPUs (AMD EPYC), summing to 99 s.", "Our DFT code, HSE06 single point with band energies (8 atoms, 75 k-points, bands at 1 k-point): 63 s on 16 vCPUs (AMD EPYC).", "Our DFT code, r²SCAN DFPT Γ-point phonons, permittivity and Born charges with their ground state (8 atoms, 200 k-points, further k-points of its own for the field's response): 97 s on 16 vCPUs (AMD EPYC).", "pydefect, finite-size charge corrections, 24 runs: 2 to 3 s each on 4 vCPUs (AMD EPYC), summing to 52 s.", "Its runs, timed or not, include those on the perfect crystal, and any on an element, but not those behind its hull of competing phases."]}}